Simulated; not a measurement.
{"formula": "LiSrSbS3", "space_group": "P2_1/c", "property": "lattice thermal conductivity", "of": {"temperature_K": 300}, "method": {"name": "the phonons' Boltzmann equation with three-phonon, four-phonon and isotope scattering, and wave-like tunnelling between branches, on forces from r²SCAN", "program": "The DFT code, phono3py 4.13 and FourPhonon 1.3, with our own scripts for the force constants", "known_error": "In our test of r²SCAN near 300 K on 44 crystals that are bonded in three dimensions, it lay typically 13% above single crystals' measured values and 50% above polycrystals', and one in ten was off by a factor of 2."}, "notes": ["The conductivity is a mean over directions, for the perfect lattice as it is at 0 K, whether or not that survives to this temperature.", "The force constants were fitted to the forces in 70 randomly displaced supercells, with Born charges found by perturbation theory with r²SCAN.", "The strongest bonds set the cubic forces' share, which says little of a loosely held atom.", "The carriers' medians are weighted by the heat that each mode carries, and that of the free path needn't be the product of the other two. These medians follow whichever modes still carry the heat, so more scattering can raise them.", "Branches are counted from the lowest at each wavevector.", "The phonons' mesh has 315 wavevectors, and a listed mode's share of the heat is that of all its equivalent wavevectors together. The modes nearest Γ also stand for the longer waves that the mesh misses, so their shares, and those of the lowest frequencies, depend on the mesh.", "Tunnelling between branches is in the conductivity, and is left out of the shares of the heat and of the medians.", "An element's sites are numbered in the order in which the structure lists them.", "Wavevectors q are in the reciprocal axes of the conventional cell.", "The values leave out spin–orbit coupling.", "The remaining notes are on the crystal's structure and ground state.", "The gap in r²SCAN is typically 20 to 30% too narrow, by our tests."], "structure": {"cell": {"a": 5.999, "b": 12.4, "c": 7.974, "beta": 90.68}, "sites": [["Li", "4e", 0.2605, 0.2297, 0.1444], ["Sr", "4e", 0.2554, 0.5758, 0.1523], ["Sb", "4e", 0.2311, 0.5929, 0.6505], ["S", "4e", 0.1694, 0.1228, 0.8617], ["S", "4e", 0.2409, 0.0658, 0.3442], ["S", "4e", 0.3194, 0.7292, 0.8663]], "relaxed_in": "r²SCAN", "starting_structure": "a measured one from the Crystallography Open Database"}, "values": {"conductivity_W_per_m_K": 1.4, "conductivity_by_axis_W_per_m_K": {"a": 1.6, "b": 1.3, "c": 1.2}, "isotopically_pure_conductivity_W_per_m_K": 1.4, "conductivity_in_100_nm_grains_W_per_m_K": 1.1, "conductivity_by_axis_within_one_100_nm_grain_W_per_m_K": {"a": 1.3, "b": 1.0, "c": 0.97}, "frequency_below_which_heat_is_carried_in_100_nm_grains_cm-1": {"50%": 43, "90%": 100}, "percent_of_heat_by_the_lowest_three_branches_in_100_nm_grains": 57, "lattice_thermal_diffusivity_mm2_per_s": 0.88, "isochoric_heat_capacity_MJ_per_m3_K": 1.55, "heat_carriers": {"median_free_path_nm": 17, "median_speed_km_per_s": 1.8, "median_lifetime_ps": 9.2, "percent_of_heat_capacity_that_carries_half_the_heat": 1.1}, "frequency_below_which_heat_is_carried_cm-1": {"50%": 37, "90%": 87}, "percent_of_heat_by_frequency_cm-1": {"0 to 20": 15, "20 to 40": 40, "40 to 60": 22, "60 to 80": 11, "80 to 100": 4, "100 to 120": 2, "120 to 140": 1, "over 140": 4}, "percent_of_heat_by_branch": {"1": 26, "2": 19, "3": 21, "4": 6, "5": 5, "6": 2, "7 to 72": 23}, "modes_that_carry_the_most_heat": [{"branch": 3, "at": "q = (0, 1/5, 0)", "equivalent_wavevectors": 2, "frequency_cm-1": 22, "speed_km_per_s": 3.9, "lifetime_ps": 36, "percent_of_heat": 3.4}, {"branch": 1, "at": "q = (0, 0, 1/7)", "equivalent_wavevectors": 2, "frequency_cm-1": 11, "speed_km_per_s": 1.9, "lifetime_ps": 110, "percent_of_heat": 2.6}, {"branch": 1, "at": "q = (1/9, 0, 0)", "equivalent_wavevectors": 2, "frequency_cm-1": 11, "speed_km_per_s": 1.9, "lifetime_ps": 86, "percent_of_heat": 2.2}, {"branch": 1, "at": "q = (0, 1/5, 1/7)", "equivalent_wavevectors": 4, "frequency_cm-1": 15, "speed_km_per_s": 2.0, "lifetime_ps": 43, "percent_of_heat": 2.0}, {"branch": 3, "at": "q = (1/9, 0, 0)", "equivalent_wavevectors": 2, "frequency_cm-1": 26, "speed_km_per_s": 3.9, "lifetime_ps": 16, "percent_of_heat": 1.8}, {"branch": 3, "at": "q = (0, 0, 1/7)", "equivalent_wavevectors": 2, "frequency_cm-1": 21, "speed_km_per_s": 3.4, "lifetime_ps": 21, "percent_of_heat": 1.8}, {"branch": 3, "at": "q = (1/9, 1/5, 0)", "equivalent_wavevectors": 4, "frequency_cm-1": 31, "speed_km_per_s": 3.4, "lifetime_ps": 13, "percent_of_heat": 1.8}, {"branch": 3, "at": "q = (0, 1/5, 1/7)", "equivalent_wavevectors": 4, "frequency_cm-1": 32, "speed_km_per_s": 3.6, "lifetime_ps": 9.9, "percent_of_heat": 1.5}], "heat_capacity_weighted_anharmonic_linewidth_percent_of_frequency": 3.8, "cubic_forces_at_classical_thermal_displacements_percent_of_harmonic": 22, "four_phonon_percent_of_heat_carrying_phonons_scattering": 6, "tunnelling_percent_of_conductivity": 14}, "ground_state": {"method": "r²SCAN", "program": "dft", "energy_above_hull_meV_per_atom": 1, "magnetic_order": "none"}, "notes_on_the_results": {"notes": ["The conductivity would be 6% higher without four-phonon scattering, and 1% higher in the relaxation-time approximation.", "Our own correction for the longest sound waves, which phono3py's mesh samples poorly, gives 11% of the conductivity.", "The grains' walls are taken to scatter every phonon. The conductivity in grains includes 0.19 W/(m K) of tunnelling, which was calculated again with the walls' scattering added to the modes' widths. The values by axis within one grain include tunnelling.", "Tunnelling isn't calculated again for the mean values without four-phonon scattering and with one isotope of each element, but is held at 0.19 W/(m K).", "By the fitted force constants, the lowest optical mode at Γ is 45 cm⁻¹, moving the atoms mostly along a, with 48% of its kinetic energy on Sr, 30% on Sb and 22% on S (14% on S2); and the lowest mode of the waves that double the cell, at q = (0, 1/2, 0), is 27 cm⁻¹, moving the atoms mostly along a, with 39% of its kinetic energy on Sb, 30% on Sr and 29% on S (11% on S2). Under 40 cm⁻¹ the fit can be off by tens of cm⁻¹, and can hide a weak instability. A mode can be low because its atoms are heavy, so these shares needn't show which atom is held most loosely.", "A separate calculation of its harmonic spectrum, by frozen waves, found no imaginary mode at its own wavevectors."]}, "run_times": {"this_property": ["Drawing of randomly displaced supercells: 2 s on 4 vCPUs (AMD EPYC).", "r²SCAN single point, 74 runs: from 22 s (72 atoms, 6 k-points) to 4.8 min (120 atoms, 6 k-points) on 4 vCPUs, summing to 1.7 h.", "r²SCAN DFPT permittivity and Born charges with their ground state (24 atoms, 36 k-points, further k-points of its own for the field's response): 5.2 min on 4 vCPUs (Intel Xeon 6975P-C).", "phono3py and FourPhonon, phonon Boltzmann transport with three-phonon scattering and randomly sampled four-phonon processes, after a fit of force constants to given forces (24 atoms, 315 three-phonon q-points): 11 min on 16 vCPUs (AMD EPYC).", "Together these used 10 vCPU-hours."]}}